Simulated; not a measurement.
{"formula": "Ba3GaPu2O9", "space_group": "P3", "property": "electric field gradients and quadrupole couplings", "method": {"name": "r²SCAN+U (U = 1 eV on Pu)", "program": "dft", "known_error": "In our tests on 74 crystals, none a known magnet or with a U, 83 quadrupole couplings lay typically 10% from the measured ones, but small ones can be far off, and in four salts with nearly degenerate d orbitals Fe's Mössbauer splittings were mostly 1.6 to 3 times too large."}, "notes": ["The gradients are for atoms at rest. Vzz is the tensor's principal value of largest size. A coupling is the size of eQVzz/h, for the isotope's tabulated quadrupole moment Q (Stone, IAEA, INDC(NDS)-0833, 2021). A site's number counts its element's sites in the structure's order.", "Spin–orbit coupling is left out, which can move the gradients at and beside Pu. In our tests it moved some heavy elements' by next to nothing, and Bi's in Bi₂Se₃ by over half.", "The gradients are those of the magnetic state, whose order, uneven filling of the orbitals or slight distortion can give a site a gradient or an asymmetry that the structure's symmetry forbids. Where it makes a site's atoms differ, the largest is given. An NQR line leaves out the hyperfine field of that order, which would split it.", "The remaining notes are on the crystal's structure and ground state.", "r²SCAN+U can choose the wrong magnetic order, or give one to a crystal that really has none.", "With a U, an order of the f orbitals can distort a crystal far more than it really does."], "caution": "Some of these results are doubtful; see the notes after them.", "structure": {"cell": {"a": 5.973, "c": 7.39}, "sites": [["Ba", "1a", 0, 0, 0], ["Ba", "1b", "1/3", "2/3", 0.3392], ["Ba", "1c", "2/3", "1/3", 0.6538], ["Ga", "1a", 0, 0, 0.501], ["Pu", "1b", "1/3", "2/3", 0.8147], ["Pu", "1c", "2/3", "1/3", 0.1776], ["O", "3d", 0.1568, 0.3172, 0.6515], ["O", "3d", 0.3229, 0.1642, 0.3365], ["O", "3d", 0.5015, 0.4968, 0.0033]], "relaxed_in": "r²SCAN+U (U = 1 eV on Pu)", "starting_structure": "a calculated one from the Alexandria database"}, "values": {"sites": {"Ba1": {"Vzz_1e21_V_per_m2": -2.79, "asymmetry": 0.0, "isotope": "137Ba", "quadrupole_coupling_size_MHz": 15.9, "highest_NQR_line_MHz": 7.95}, "Ba2": {"Vzz_1e21_V_per_m2": 1.86, "asymmetry": 0.0, "isotope": "137Ba", "quadrupole_coupling_size_MHz": 10.6, "highest_NQR_line_MHz": 5.3}, "Ba3": {"Vzz_1e21_V_per_m2": 3.61, "asymmetry": 0.0, "isotope": "137Ba", "quadrupole_coupling_size_MHz": 20.6, "highest_NQR_line_MHz": 10.3}, "Ga": {"Vzz_1e21_V_per_m2": 0.78, "asymmetry": 0.0, "Vzz_axis": "along c", "isotope": "69Ga", "quadrupole_coupling_size_MHz": 3.21, "highest_NQR_line_MHz": 1.61}, "Pu1": {"Vzz_1e21_V_per_m2": null}, "Pu2": {"Vzz_1e21_V_per_m2": null}, "O1": {"Vzz_1e21_V_per_m2": 3.35, "asymmetry": 0.26, "isotope": "17O", "quadrupole_coupling_size_MHz": 2.07, "highest_NQR_line_MHz": 0.614}, "O2": {"Vzz_1e21_V_per_m2": 4.72, "asymmetry": 0.05, "isotope": "17O", "quadrupole_coupling_size_MHz": 2.92, "highest_NQR_line_MHz": 0.876}, "O3": {"Vzz_1e21_V_per_m2": 2.05, "asymmetry": 0.06, "isotope": "17O", "quadrupole_coupling_size_MHz": 1.27, "highest_NQR_line_MHz": 0.381}}}, "ground_state": {"method": "r²SCAN+U", "program": "dft", "energy_above_hull_meV_per_atom": 23, "magnetic_order": "ferromagnetic", "kind_of_order_is_decided_in_this_method": false}, "notes_on_the_results": {"notes": ["In 10²¹ V/m², Vzz comes out as −20.9 (asymmetry 0.00) at Pu1 and −2.42 (asymmetry 0.00) at Pu2. That isn't given as a value, since the f shell may be partly filled, and this calculation can't be relied on for which of its orbitals are filled.", "By Löwdin's projections, Ga's p orbital along the axis of Vzz holds 0.45 electrons, and the two across it 0.45 each on average. These counts move charge from anions to cations, so they compare only between sites with like neighbours, and to about 0.03 electron. In our tests an imbalance of under 0.2 electron followed the gradient poorly.", "The remaining notes are on the crystal's structure and ground state.", "The crystal's structure is within 0.1 Å of space group P3m1.", "The crystal's relaxation began in space group P-3m1 with 15 atoms in the primitive cell, and didn't keep that symmetry.", "The ground state's moments on plutonium are the spins alone, without the orbital moments that spin–orbit coupling brings. The real moments on plutonium, and their order, may be quite different, or they may vanish.", "The magnetic order is undecided, since the lowest states are too close to rank with confidence.", "The electrons with a U may settle in several states, and this is the lowest that a search found in this cell."]}, "run_times": {"this_property": ["r²SCAN+U single point with electric field gradients (15 atoms, 192 k-points, spin-polarised): 84 s on 16 vCPUs (Intel Xeon).", "r²SCAN+U single point (15 atoms, 192 k-points, spin-polarised): 91 s on 16 vCPUs (Intel Xeon).", "Together these used 47 vCPU-minutes."]}}